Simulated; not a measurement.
{"formula": "CdScIO6", "space_group": "P-31c", "property": "spin–orbit splittings at the band edges", "method": {"name": "r²SCAN with spin–orbit coupling", "program": "dft", "known_error": "In our tests on 11 semiconductors with no atom heavier than tellurium, r²SCAN's split-off energies were typically 5% under the measured ones (in Carrier and Wei, arXiv:cond-mat/0403409), while its gaps are usually too narrow, and its spin splittings have had only one test against measurement (Sakano et al., arXiv:1205.3005)."}, "notes": ["The bands, and so the gap, were made self-consistent with spin–orbit coupling, with no atom moved.", "The crystal has an inversion, which with time reversal keeps every level twofold, so no band's spins are split.", "The remaining notes are on the crystal's structure and ground state.", "The gap in r²SCAN is typically 20 to 30% too narrow, by our tests."], "values": {"r²SCAN_gap_without_the_coupling_eV": 2.52, "r²SCAN_gap_with_the_coupling_eV": 2.53, "valence_top_at": "M", "conduction_bottom_at": "Γ", "valence_spin_splitting_meV": 0, "valence_spin_splitting_coefficient_α_eV_Å": 0, "conduction_spin_splitting_meV": 0, "conduction_spin_splitting_coefficient_α_eV_Å": 0}, "structure": {"cell": {"a": 5.312, "c": 9.403}, "sites": [["Cd", "2b", 0, 0, 0], ["Sc", "2c", "1/3", "2/3", 0.25], ["I", "2d", "2/3", "1/3", 0.25], ["O", "12i", 0.0315, 0.3811, 0.6382]], "relaxed_in": "r²SCAN", "starting_structure": "a calculated one from the Alexandria database"}, "ground_state": {"method": "r²SCAN", "program": "dft", "energy_above_hull_meV_per_atom": 0, "magnetic_order": "none"}, "notes_on_the_results": {"notes": ["Without the coupling, neither edge is a threefold level that lies clear of the other bands, so no split-off energy is given."]}, "run_times": {"this_property": ["r²SCAN+SOC single point with band energies (18 atoms, 48 k-points, with a search for the band edges over many further k-points): 13 s on 16 vCPUs (Intel Xeon)."]}}